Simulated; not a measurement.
{"formula": "CuNiP2O7", "space_group": "P-1", "property": "magnetic ground state among collinear orders", "method": {"name": "r²SCAN+U (U = 2.4 eV on Ni)", "program": "dft", "known_error": "On oxides and halides with a U in our tests, it told rightly whether a magnet has a net moment or is an antiferromagnet in 158 of 184, missed measured ordered moments by 0.3 μB on average, and gave an order to 10 of 11 that really have none. Its competing phases and elements may have used any of our builds. Put on one zero, their energies agreed within 0.13 meV per atom in nine of ten, but about one magnetic run in fifty ended in another state."}, "notes": ["The moments are spins alone, and a site's is that within a sphere whose radius is about 0.4 of its atom's shortest bond.", "A label such as O4 counts that element's sites, in the structure's order."], "caution": "Some of these results are doubtful; see the notes after them.", "values": {"magnetic_order": "antiferromagnetic", "kind_of_order_is_decided_in_this_method": true, "net_moment_μB_per_formula_unit": 0.0, "site_moments_μB": {"Cu": [0.71, -0.71], "Ni": [1.74, -1.74], "O4": [0.03, -0.03]}, "list_of_orders": [{"order": "the ground state's order (spins opposed in all of the Cu–Ni pairs at 3.07 Å, all of the Ni–Ni pairs at 3.24 Å, all of the Cu–Ni pairs at 3.36 Å and all of the Cu–Cu pairs at 3.94 Å)", "energy_meV_per_magnetic_atom": -9.4}, {"order": "spins opposed in all of the Cu–Ni pairs at 3.07 Å, none of the Ni–Ni pairs at 3.24 Å, none of the Cu–Ni pairs at 3.36 Å and none of the Cu–Cu pairs at 3.94 Å", "energy_meV_per_magnetic_atom": -8.0}, {"order": "spins opposed in all of the Cu–Ni pairs at 3.07 Å, none of the Ni–Ni pairs at 3.24 Å, all of the Cu–Ni pairs at 3.36 Å and all of the Cu–Cu pairs at 3.94 Å", "energy_meV_per_magnetic_atom": -7.6}, {"order": "Cu opposed to Ni (spins opposed in all of the Cu–Ni pairs at 3.07 Å, none of the Ni–Ni pairs at 3.24 Å, all of the Cu–Ni pairs at 3.36 Å and none of the Cu–Cu pairs at 3.94 Å)", "energy_meV_per_magnetic_atom": -4.2}, {"order": "parallel spins", "energy_meV_per_magnetic_atom": 0}]}, "structure": {"cell": {"a": 5.338, "b": 6.327, "c": 7.381, "alpha": 81.28, "beta": 87.99, "gamma": 71.84}, "sites": [["Cu", "2i", 0.2302, 0.3418, 0.3165], ["Ni", "2i", 0.1619, 0.8413, 0.8543], ["P", "2i", 0.2731, 0.3019, 0.8772], ["P", "2i", 0.3204, 0.8108, 0.4121], ["O", "2i", 0.1006, 0.5473, 0.8213], ["O", "2i", 0.1025, 0.1494, 0.9272], ["O", "2i", 0.15, 0.0483, 0.3311], ["O", "2i", 0.1997, 0.6312, 0.3909], ["O", "2i", 0.4046, 0.8057, 0.6105], ["O", "2i", 0.4055, 0.2294, 0.6906], ["O", "2i", 0.4751, 0.2821, 0.02]], "relaxed_in": "r²SCAN+U (U = 2.4 eV on Ni)", "starting_structure": "a guess, made by putting other elements into another crystal's structure, and relaxing or resizing it with learned potentials"}, "ground_state": {"method": "r²SCAN+U", "program": "dft", "energy_above_hull_meV_per_atom": 0}, "notes_on_the_results": {"notes": ["By their coarse meshes of k-points, the list's energies can be several meV off.", "Spins are opposed in all of the Cu–Ni pairs at 3.07 Å and in all of the Ni–Ni pairs at 3.24 Å.", "This is the lowest state found from 35 collinear starts. The list's distances and energies, per Cu or Ni atom, are from rougher runs with fewer k-points, on the structure relaxed from parallel spins. With the full k-points, and relaxed only where that promised a gain, this state lies 9.4 meV per Cu or Ni atom below parallel spins. Relaxing this order promised next to no gain, so its structure is the one to which the parallel start relaxed. The list leaves out further states, from −7.0 up.", "The crystal has moments on Cu, which has no U, and in our tests on such compounds the gap in r²SCAN+U was typically a third of HSE06's."]}}